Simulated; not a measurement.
{"formula": "CdSb6S8I4", "space_group": "P-1", "property": "band gap", "method": {"name": "HSE06, without phonons or spin–orbit coupling, but for the values that name the coupling", "program": "dft", "known_error": "In our tests on 150 semiconductors to which it gave 1 to 4 eV, HSE06 missed the measured gap by 0.3 eV on average, and was up to about 1 eV too narrow in ionic ones."}, "notes": ["HSE06's band edges were sought on its k-mesh, at points where the ground state's bands lie at or near their edges, and where its own levels pointed to a narrower gap. So a place that symmetry doesn't fix is usually taken from those bands, and is only rough.", "The change that spin–orbit coupling makes to the gap is from HSE06 made self-consistent with it.", "In our tests on 16 gaps under 4 eV, HSE06 with the coupling was 0.2 eV narrower than measured on average, and it can be 1 eV narrower in an ionic crystal.", "Coordinates of k are in the reciprocal axes of the conventional cell."], "structure": {"cell": {"a": 7.324, "b": 8.867, "c": 8.924, "alpha": 90.83, "beta": 71.47, "gamma": 84.34}, "sites": [["Cd", "1a", 0, 0, 0], ["Sb", "2i", 0.2197, 0.706, 0.2151], ["Sb", "2i", 0.2411, 0.0689, 0.5627], ["Sb", "2i", 0.248, 0.3572, 0.8528], ["S", "2i", 0.0844, 0.689, 0.9815], ["S", "2i", 0.0881, 0.9895, 0.2763], ["S", "2i", 0.0963, 0.3565, 0.6106], ["S", "2i", 0.341, 0.072, 0.8112], ["I", "2i", 0.348, 0.7148, 0.541], ["I", "2i", 0.349, 0.3343, 0.1557]], "relaxed_in": "r²SCAN+rVV10", "starting_structure": "a measured one from the Crystallography Open Database"}, "values": {"band_gap_eV": 2.14, "gap_type": "indirect", "valence_top_at": "near k = (0.08, 0.43, 0.34)", "conduction_bottom_at": "zone-boundary point k = (0, 0.5, −0.5)", "least_direct_gap_eV": 2.25, "least_direct_gap_at": "near k = (0, 0.48, 0.46)", "band_gap_with_spin_orbit_eV": 2.0, "least_direct_gap_with_spin_orbit_eV": 2.08}, "ground_state": {"method": "r²SCAN+rVV10", "program": "dft", "energy_above_hull_meV_per_atom": 0, "band_gap_eV": 1.73, "band_gap_with_spin_orbit_eV": 1.61, "magnetic_order": "none"}, "notes_on_the_results": {"notes": ["At their nearest, the two edges' k-points lie 0.17 Å⁻¹ apart."]}, "run_times": {"this_property": ["HSE06 single point with band energies (19 atoms, 24 k-points, bands at 8 k-points): 50 s on 32 vCPUs (AMD EPYC).", "HSE06 single point with band energies (19 atoms, 8 k-points, bands at 4 k-points): 36 s on 16 vCPUs (AMD EPYC).", "HSE06+SOC single point with band energies (19 atoms, 8 k-points, bands at 4 k-points): 3.0 min on 32 vCPUs (AMD EPYC).", "Together these used 2.2 vCPU-hours."]}}